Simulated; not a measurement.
{"formula": "ZrRuC", "space_group": "P-62m", "property": "relaxed structure and formation energy", "method": {"name": "r²SCAN", "program": "dft", "known_error": "On alloys and other crystals with few anions or none in our tests, it missed measured formation enthalpies by 0.05 eV per atom and volumes by 1.5% on average. Its competing phases and elements may have used any of our builds. Put on one zero, their energies agreed within 0.13 meV per atom in nine of ten, but about one magnetic run in fifty ended in another state."}, "notes": ["A learned potential took the relaxation's first steps, and DFT finished it. No distortion of lower symmetry was looked for, except any that an order of spins or orbitals brings, so the crystal may be unstable against one.", "The hull is built from a list of measured and predicted phases of these elements, in the same method. Most of those were relaxed by a learned potential and then loosely by DFT, which in a few left the potential's cell as it was.", "In our tests the cohesive energies of 22 transition metals missed by 0.4 eV per atom on average, and a compound carries its elements' errors in proportion.", "The states at the Fermi level are averaged over about 0.1 eV.", "A label such as C1 counts that element's sites, in the structure's order.", "The formation energy is relative to ω-Zr (lower in r²SCAN than its usual form), hcp Ru and graphite.", "Our list of phases has no other structure of this formula, so none was compared."], "structure": {"cell": {"a": 6.306, "c": 3.302}, "sites": [["Zr", "3f", 0.4124, 0, 0], ["Ru", "3g", 0.761, 0, 0.5], ["C", "1a", 0, 0, 0], ["C", "2d", "1/3", "2/3", 0.5]], "relaxed_in": "r²SCAN", "before_relaxation": {"source": "a guess, made by putting other elements into a known structure and scaling its cell", "space_group": "P-62m", "cell": {"a": 6.004, "c": 3.298}, "sites": [["Zr", "3f", 0.42, 0, 0], ["Ru", "3g", 0.752, 0, 0.5], ["C", "1a", 0, 0, 0], ["C", "2d", "1/3", "2/3", 0.5]]}}, "values": {"formation_energy_eV_per_atom": -0.338, "energy_above_hull_meV_per_atom": 331, "cohesive_energy_eV_per_atom": 6.87, "band_gap_eV": 0.0, "states_at_fermi_level_per_eV_per_atom": 0.45, "unenhanced_sommerfeld_coefficient_mJ_per_K2_per_mol_of_atoms": 1.07, "density_g_per_cm3": 8.95, "volume_Å3_per_atom": 12.63, "magnetic_order": "none", "dimensions_of_bonding": 3, "is_polar": false, "nearest_neighbours_Å": {"Ru–C": 2.24, "Zr–C": 2.52}, "neighbours": {"Zr": "5 C (4 at 2.52 and 1 at 2.60 Å), 6 Ru (2 at 2.75 and 4 at 2.80 Å) and 6 Zr (4 at 3.29 and 2 at 3.30 Å)", "Ru": "4 C (2 at 2.24 and 2 at 2.45 Å), 2 Ru at 2.61 Å and 6 Zr (2 at 2.75 and 4 at 2.80 Å) [RuC₄ tetrahedron, angles 95 to 117°]", "C1": "6 Ru at 2.24 Å and 3 Zr at 2.60 Å [CRu₆Zr₃ tricapped trigonal prism]", "C2": "3 Ru at 2.45 Å and 6 Zr at 2.52 Å"}, "lowest_mixture_of_other_formulas": [{"formula": "ZrC", "space_group": "Fm-3m", "share_of_atoms": 0.667, "formation_energy_eV_per_atom": -1.003, "structure_is_from": "the Materials Project"}, {"formula": "Ru", "share_of_atoms": 0.333}], "energy_above_that_mixture_meV_per_atom": 331}, "notes_on_the_results": {"notes": ["Through its 5 C, Zr shares edges with 6 Zr and 6 Ru, and corners with 10 Zr (Zr–C–Zr 120 to 136°) and 6 Ru. Through its 4 C, Ru shares edges with 6 Zr and 2 Ru, and corners with 6 Zr and 10 Ru (Ru–C–Ru 95 to 141°).", "Weak moments appear on a coarse mesh of k-points, but not on the finest."]}, "run_times": {"relaxation_and_ground_state": ["The learned potential PET-MAD, first guess at the structure, which DFT may not use (9 atoms): 7 s on 4 vCPUs (AMD EPYC).", "r²SCAN single point, 12 runs: from 6 s (9 atoms, 396 k-points, light settings) to 33 s (18 atoms, 6×6×6 k-mesh, spin-polarised, light settings) on 4 vCPUs (AMD EPYC), summing to 3.4 min.", "r²SCAN single point, 3 runs (18 atoms, spin-polarised, light settings): from 18 s (216 k-points) to 20 s (198 k-points) on 16 vCPUs (AMD EPYC), summing to 57 s.", "r²SCAN relaxation, 2 runs (9 atoms): 10 s (960 k-points, 5 steps) and 17 s (396 k-points, spin-polarised, 4 steps) on 16 vCPUs (AMD EPYC).", "r²SCAN relaxation (9 atoms, 396 k-points, 5 steps): 17 s on 4 vCPUs (AMD EPYC).", "r²SCAN single point with band energies (9 atoms, 588 k-points, bands at 196 k-points): 9 s on 16 vCPUs (AMD EPYC).", "Together these used 40 vCPU-minutes."]}}